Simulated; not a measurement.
{"formula": "InGaThCl6", "space_group": "P-31c", "property": "refractive index and optical absorption", "method": {"name": "r²SCAN+rVV10 by independent particles, moved to HSE06's gap, without excitons, local fields, phonons or spin–orbit coupling", "program": "dft", "known_error": "In our tests on 54 crystals with direct gaps over 1.2 eV, it missed the refractive index measured below the gap by 3% on average, while Abbe numbers were about a quarter too high, and absorption near the edge was often only half the measured."}, "notes": ["The onsets rest on HSE06's gap, which is too narrow in such halides, and leave out excitons, which lower a real edge and so take back part of that error. In our tests on five, that gap lay from 1.5 eV under the measured edge of absorption to 0.3 above it.", "The remaining notes are on the crystal's structure and ground state.", "The gap of a halide in r²SCAN+rVV10 is typically 25 to 35% too narrow, by our tests."], "caution": "Some of these results are doubtful; see the notes after them.", "values": {"refractive_index_at_long_wavelengths": 1.87, "electronic_permittivity": 3.48, "refractive_index_at_589_nm": 1.92, "refractive_index_at_589_nm_by_polarisation": {"across c": 1.94, "along c": 1.88}, "birefringence_at_long_wavelengths": 0.059, "birefringence_at_589_nm": 0.064, "abbe_number": 23, "onset_of_direct_absorption_at_1_per_μm_eV": 4.57, "onset_above_band_gap_eV": 0.33, "onset_of_direct_absorption_at_10_per_μm_eV": 4.85, "direct_absorption_at_589_nm_per_μm": 0, "efficiency_of_an_ideal_solar_cell_0.5_μm_thick_by_direct_absorption_percent": 0.0}, "structure": {"cell": {"a": 7.508, "c": 12.189}, "sites": [["In", "2b", 0, 0, 0], ["Ga", "2c", "1/3", "2/3", 0.25], ["Th", "2d", "2/3", "1/3", 0.25], ["Cl", "12i", 0.028, 0.3769, 0.627]], "relaxed_in": "r²SCAN+rVV10", "starting_structure": "a calculated one from the Alexandria database"}, "ground_state": {"method": "r²SCAN+rVV10", "program": "dft", "energy_above_hull_meV_per_atom": 115, "magnetic_order": "none"}, "notes_on_the_results": {"notes": ["Every transition is moved up by 0.98 eV, which makes the least direct gap 4.42 eV, as in HSE06. The band gap in HSE06 is 4.24 eV, and without phonons nothing is absorbed between the two.", "The transition across r²SCAN+rVV10's least direct gap, at Γ, is weak: its Kane energy 2|p|²/m is 0.13 eV, as a mean over polarisations (0.00 across c and 0.38 along c). The first transition at that point whose mean Kane energy is 1 eV or more lies 0.79 eV higher.", "Some polarisation reaches 1 per μm at 4.45 eV, and at 4.68 eV all of them do, a spread of 0.23 eV. By axis, it is first reached at 4.68 eV across c and 4.45 eV along c.", "Up to 11 eV, the mean ε₂, smoothed by 0.1 eV, has peaks of 4.7 at 5.8 eV, 5.1 at 7.9 eV and 3.9 at 10.8 eV.", "Spin–orbit coupling, which is left out, narrows the least direct gap by 0.07 eV, and may move the onsets by as much."]}, "run_times": {"this_property": ["HSE06 single point with band energies (18 atoms, 12 k-points, bands at 2 k-points): 45 s on 16 vCPUs (Intel Xeon).", "r²SCAN+rVV10 single point with independent-particle optics (18 atoms, 48 k-points, 207 bands, k·p interpolation between the k-points): 1.9 min on 4 vCPUs (Intel Xeon).", "r²SCAN+rVV10 single point with independent-particle optics (18 atoms, 48 k-points, 1 k-point for the optics, 66 empty bands): 81 s on 4 vCPUs (Intel Xeon).", "Together these used 25 vCPU-minutes."]}}